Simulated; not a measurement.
{"formula": "Mg2Cu3P", "space_group": "P6_3/mmc", "property": "relaxed structure and formation energy", "method": {"name": "r²SCAN", "program": "dft", "known_error": "On alloys and other crystals with few anions or none in our tests, it missed measured formation enthalpies by 0.05 eV per atom and volumes by 1.5% on average. Its competing phases and elements may have used any of our builds. Put on one zero, their energies agreed within 0.13 meV per atom in nine of ten, but about one magnetic run in fifty ended in another state."}, "notes": ["A learned potential took the relaxation's first steps, and DFT finished it. No distortion of lower symmetry was looked for, except any that an order of spins or orbitals brings, so the crystal may be unstable against one.", "The hull is built from a list of measured and predicted phases of these elements, in the same method. Most of those were relaxed by a learned potential and then loosely by DFT, which in a few left the potential's cell as it was.", "In our tests the cohesive energies of 22 transition metals missed by 0.4 eV per atom on average, and a compound carries its elements' errors in proportion.", "The states at the Fermi level are averaged over about 0.1 eV.", "The formation energy is relative to hcp Mg, fcc Cu and black P (measured enthalpies usually start from red P or else from white P, which lies higher).", "Our list of phases has no other structure of this formula, so none was compared."], "values": {"formation_energy_eV_per_atom": -0.256, "energy_above_hull_meV_per_atom": 118, "cohesive_energy_eV_per_atom": 3.34, "band_gap_eV": 0.0, "states_at_fermi_level_per_eV_per_atom": 0.18, "unenhanced_sommerfeld_coefficient_mJ_per_K2_per_mol_of_atoms": 0.43, "density_g_per_cm3": 5.41, "volume_Å3_per_atom": 13.83, "magnetic_order": "none", "dimensions_of_bonding": 3, "is_polar": false, "nearest_neighbours_Å": {"Cu–P": 2.42, "Mg–Cu": 2.8}, "neighbours": {"Mg": "9 Cu (3 at 2.80 and 6 at 2.88 Å), 4 Mg (1 at 2.89 and 3 at 3.04 Å) and 3 P at 2.92 Å", "Cu": "2 P at 2.42 Å, 4 Cu (2 at 2.45 and 2 at 2.53 Å) and 6 Mg (2 at 2.80 and 4 at 2.88 Å)", "P": "6 Cu at 2.42 Å and 6 Mg at 2.92 Å [PCu₆Mg₆ icosahedron]"}, "lowest_mixture_of_other_formulas": [{"formula": "Mg3P2", "space_group": "Ia-3", "share_of_atoms": 0.417, "formation_energy_eV_per_atom": -0.824, "structure_is_from": "the Materials Project"}, {"formula": "Cu", "share_of_atoms": 0.333}, {"formula": "MgCu2", "space_group": "Fd-3m", "share_of_atoms": 0.25, "formation_energy_eV_per_atom": -0.126, "structure_is_from": "the Materials Project"}], "energy_above_that_mixture_meV_per_atom": 118}, "structure": {"cell": {"a": 4.979, "c": 7.728}, "sites": [["Mg", "4f", "1/3", "2/3", 0.0632], ["Cu", "6h", 0.8308, 0.6616, 0.25], ["P", "2a", 0, 0, 0]], "relaxed_in": "r²SCAN", "before_relaxation": {"source": "a calculated one from the Alexandria database", "space_group": "P6_3/mmc", "cell": {"a": 5.033, "c": 7.804}, "sites": [["Mg", "4f", "1/3", "2/3", 0.0629], ["Cu", "6h", 0.8307, 0.6614, 0.25], ["P", "2a", 0, 0, 0]]}}, "notes_on_the_results": {"notes": ["Through its 3 P, Mg shares edges with 3 Mg, and corners with 9 Mg (Mg–P–Mg 117 to 180°). That count leaves out Cu.", "No lower state came from starting with parallel spins.", "It has no gap, as the valence and conduction bands overlap, by at least 0.63 eV."]}, "run_times": {"relaxation_and_ground_state": ["The learned potential PET-MAD, first guess at the structure, which DFT may not use (12 atoms): 10 s on 4 vCPUs (Intel Xeon).", "r²SCAN single point, 5 runs (12 atoms): from 10 s (245 k-points, light settings) to 25 s (700 k-points) on 4 vCPUs (Intel Xeon), summing to 85 s.", "r²SCAN relaxation (12 atoms, 320 k-points, 5 steps): 9 s on 16 vCPUs (Intel Xeon).", "r²SCAN single point with band energies, 2 runs (12 atoms, 320 k-points): 17 s (bands at 129 k-points) and 28 s (bands at 357 k-points) on 16 vCPUs (Intel Xeon).", "r²SCAN single point with band energies, 2 runs (12 atoms, 320 k-points): 18 s (bands at 14 k-points) and 21 s (bands at 23 k-points) on 4 vCPUs (Intel Xeon).", "Together these used 23 vCPU-minutes."]}}